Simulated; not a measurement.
{"material": "amorphous Nb₀.₈Si₀.₂O₂.₄ on GaP", "family": "amorphous insulators on silicon, germanium and other cubic channels", "design": {"channel": "GaP", "host": "Nb", "guest": "Si", "share": 0.2, "nitrogen": 0}, "what": "one periodic stack of amorphous Nb₀.₈Si₀.₂O₂.₄ and GaP(001), with two interfaces", "formula": "Ga48Nb28O96P40Si7", "method": "A stack is periodic, with two abrupt interfaces on GaP(001), and has no native oxide, interlayer, hydrogen or fixed charge. Both of the channel's faces end in Ga. The insulator has just enough extra anions to take the electrons of the faces' cut bonds. The insulator was melted and quenched between the faces by the learned potential PET-MAD, with every mass set to 25 u, under restraints that keep the channel whole, its back bonds free of anions, the anions apart and the film unpolarised. Then r²SCAN relaxed it for up to about eight steps at one k-point, with the channel's inner planes held, and lined up the two sides by the potentials at their atoms. The insulator's edges are medians over 6 cells of the glass alone, which PET-MAD quenched and r²SCAN relaxed. They are from PBE0 with 1/ε∞ of exact exchange, in one snapshot of PET-MAD's zero-point and 300 K vibrations. The channel's edges are HSE06's at r²SCAN's lattice, with the valence edge raised as spin–orbit coupling raises r²SCAN's. The code is our DFT code, but for the channel's lattice and spin–orbit shift and the glass's ε∞, which are VASP's.", "check_against_measurements": {"summary": "This method failed its check, against internal photoemission from one group on 12 channels and photoemission from seven groups on silicon. Between channels, a change in the insulator's conduction edge over the channel's valence edge was 0.68 eV off (root mean square), where 0.5 was allowed and predicting no change gives 0.70. A change of insulator was 0.69 eV off for electrons, against 0.64, and 0.87 for holes, against 0.92. Without silica, both were about twice as far off as predicting no change. Against internal photoemission, the conduction edges of insulators other than silica lay 0.5 eV too low on silicon, on average, and 0.5 eV too high on germanium. Barriers for holes were 0.7 eV too high on average, and Al₂O₃'s and HfO₂'s on silicon 0.9 to 2.3 eV too high. Nine of the alloy channels weren't compared, SiGe among them. The channel's gap, which the barrier for electrons subtracts, is unchecked, as are the density, the permittivity and the bonds.", "properties": {}}, "caveats": ["The potential feels no long-range field, and it sets where the ions near the interface end up, and so the interface's dipole. Melting eight pairs again in r²SCAN moved their mean barriers by up to 0.7 eV, and the standard errors leave that out.", "A stack has a gap if r²SCAN gives it over 0.3 eV at its one k-point. The others are averaged in, and the mean is unsound if they are the majority.", "By our own rule, a cell is partly crystallised if its cations' strongest Bragg peak is over half a perfect crystal's. Glassy ones have 0.15 to 0.4 of it, and some lie between.", "The hybrid's gaps of these glasses can miss those of real films by about 2 eV either way. Silica's is 9.9 eV against a measured 8.9 (Afanas'ev and Stesmans, 2000)."], "this_stack": {"electron_barrier_ev": -0.179, "hole_barrier_ev": 3.637, "r2scan_gap_at_one_k_point_ev": 1.392}, "mean_of_all_stacks": {"electron_barrier_ev": 0.018, "hole_barrier_ev": 3.44, "percent_with_a_gap": 90.0}, "partly_crystallised": false, "strongest_bragg_peak_of_the_cations": 0.256, "mean_atom_of_the_channel_faces": {"bonds_to_insulator_anions": 2.062, "bonds_to_insulator_cations": 0.125, "bonds_along_the_face": 0.0, "share_with_under_four_bonds": 0.0}, "largest_force_left_ev_angstrom": 0.104, "quench_ps": 13.8, "structure_from_learned_potential": {"lattice_angstrom": [[10.9, 0.0, 0.0], [0.0, 10.9, 0.0], [0.0, 0.0, 34.715]], "sites_fractional": [["Ga", 0.0218, 0.9971, 0.3906], ["Ga", 0.2018, 0.2364, 0.3955], ["Ga", 0.9722, 0.4989, 0.3917], ["Ga", 0.2724, 0.7416, 0.3813], ["Ga", 0.456, 0.9982, 0.4013], ["Ga", 0.7879, 0.2697, 0.3887], ["Ga", 0.5264, 0.4805, 0.3951], ["Ga", 0.7885, 0.7909, 0.3905], ["P", 0.116, 0.3838, 0.3539], ["P", 0.3635, 0.1338, 0.357], ["P", 0.134, 0.867, 0.3494], ["P", 0.398, 0.6055, 0.3522], ["P", 0.6375, 0.3694, 0.3505], ["P", 0.8847, 0.1176, 0.3528], ["P", 0.6185, 0.8891, 0.3608], ["P", 0.8701, 0.6357, 0.3506], ["Ga", 0.0011, 0.2515, 0.3139], ["Ga", 0.2542, 0.0044, 0.314], ["Ga", 0.0012, 0.7496, 0.3122], ["Ga", 0.2506, 0.4965, 0.3145], ["Ga", 0.4985, 0.2478, 0.3156], ["Ga", 0.7467, 0.0031, 0.3157], ["Ga", 0.5098, 0.753, 0.3159], ["Ga", 0.7499, 0.504, 0.3128], ["P", 0.125, 0.125, 0.2747], ["P", 0.375, 0.375, 0.2747], ["P", 0.125, 0.625, 0.2747], ["P", 0.375, 0.875, 0.2747], ["P", 0.625, 0.125, 0.2747], ["P", 0.875, 0.375, 0.2747], ["P", 0.625, 0.625, 0.2747], ["P", 0.875, 0.875, 0.2747], ["Ga", 0.0, 0.0, 0.2355], ["Ga", 0.25, 0.25, 0.2355], ["Ga", 0.0, 0.5, 0.2355], ["Ga", 0.25, 0.75, 0.2355], ["Ga", 0.5, 0.0, 0.2355], ["Ga", 0.75, 0.25, 0.2355], ["Ga", 0.5, 0.5, 0.2355], ["Ga", 0.75, 0.75, 0.2355], ["P", 0.125, 0.375, 0.1962], ["P", 0.375, 0.125, 0.1962], ["P", 0.125, 0.875, 0.1962], ["P", 0.375, 0.625, 0.1962], ["P", 0.625, 0.375, 0.1962], ["P", 0.875, 0.125, 0.1962], ["P", 0.625, 0.875, 0.1962], ["P", 0.875, 0.625, 0.1962], ["Ga", 0.0, 0.25, 0.157], ["Ga", 0.25, 0.0, 0.157], ["Ga", 0.0, 0.75, 0.157], ["Ga", 0.25, 0.5, 0.157], ["Ga", 0.5, 0.25, 0.157], ["Ga", 0.75, 0.0, 0.157], ["Ga", 0.5, 0.75, 0.157], ["Ga", 0.75, 0.5, 0.157], ["P", 0.125, 0.125, 0.1177], ["P", 0.375, 0.375, 0.1177], ["P", 0.125, 0.625, 0.1177], ["P", 0.375, 0.875, 0.1177], ["P", 0.625, 0.125, 0.1177], ["P", 0.875, 0.375, 0.1177], ["P", 0.625, 0.625, 0.1177], ["P", 0.875, 0.875, 0.1177], ["Ga", 0.9979, 0.0011, 0.0803], ["Ga", 0.2595, 0.2496, 0.0759], ["Ga", 0.9984, 0.4985, 0.0801], ["Ga", 0.247, 0.7547, 0.0775], ["Ga", 0.5005, 0.0015, 0.0766], ["Ga", 0.752, 0.2501, 0.0761], ["Ga", 0.4992, 0.4935, 0.0764], ["Ga", 0.7523, 0.7497, 0.0778], ["P", 0.1284, 0.3848, 0.0418], ["P", 0.3849, 0.1236, 0.0322], ["P", 0.122, 0.8879, 0.0401], ["P", 0.3676, 0.6221, 0.0377], ["P", 0.6265, 0.372, 0.0339], ["P", 0.8786, 0.1171, 0.0389], ["P", 0.6356, 0.8832, 0.0392], ["P", 0.8755, 0.6164, 0.0392], ["Ga", 0.0245, 0.2338, 0.0069], ["Ga", 0.2301, 0.0213, 0.9946], ["Ga", 0.9917, 0.7584, 0.005], ["Ga", 0.2139, 0.5312, 0.9966], ["Ga", 0.5426, 0.2188, 0.9907], ["Ga", 0.7759, 0.9842, 0.9928], ["Ga", 0.5143, 0.7418, 0.0079], ["Ga", 0.7314, 0.5223, 0.9963], ["O", 0.8644, 0.0295, 0.9467], ["O", 0.7127, 0.829, 0.5651], ["O", 0.4938, 0.278, 0.9432], ["Si", 0.6922, 0.222, 0.6994], ["O", 0.6863, 0.8511, 0.7728], ["Nb", 0.1966, 0.8218, 0.7717], ["Nb", 0.5024, 0.0603, 0.6533], ["O", 0.8624, 0.7928, 0.6394], ["O", 0.4094, 0.4783, 0.7076], ["O", 0.6021, 0.7125, 0.4932], ["O", 0.2488, 0.6733, 0.4293], ["Nb", 0.3537, 0.7218, 0.8643], ["O", 0.5483, 0.9807, 0.6053], ["Nb", 0.2742, 0.8145, 0.6651], ["O", 0.4214, 0.2075, 0.655], ["O", 0.3732, 0.1558, 0.8376], ["O", 0.0302, 0.8118, 0.7802], ["Nb", 0.3153, 0.3941, 0.4795], ["Nb", 0.9796, 0.665, 0.6311], ["O", 0.0453, 0.6182, 0.5067], ["O", 0.7905, 0.3324, 0.6956], ["O", 0.8106, 0.984, 0.88], ["O", 0.0613, 0.5264, 0.6587], ["O", 0.5268, 0.6721, 0.7436], ["O", 0.2291, 0.3144, 0.6777], ["Si", 0.2779, 0.6234, 0.5944], ["O", 0.6549, 0.305, 0.499], ["O", 0.7666, 0.4617, 0.9486], ["O", 0.2963, 0.7935, 0.8181], ["O", 0.2171, 0.4196, 0.9581], ["O", 0.4053, 0.2668, 0.4964], ["O", 0.131, 0.6784, 0.9748], ["Nb", 0.1709, 0.4165, 0.6376], ["O", 0.4897, 0.0774, 0.4468], ["Nb", 0.7819, 0.69, 0.542], ["Nb", 0.5566, 0.2331, 0.4583], ["O", 0.3926, 0.5666, 0.8525], ["O", 0.3077, 0.7521, 0.613], ["O", 0.6684, 0.559, 0.5555], ["O", 0.1209, 0.8432, 0.4629], ["O", 0.4655, 0.7888, 0.9588], ["O", 0.102, 0.7699, 0.6505], ["Nb", 0.8108, 0.5003, 0.7142], ["Nb", 0.5956, 0.7431, 0.9288], ["O", 0.6829, 0.8928, 0.9333], ["Nb", 0.6762, 0.6716, 0.7756], ["O", 0.3373, 0.9621, 0.6516], ["O", 0.9286, 0.872, 0.4153], ["O", 0.2413, 0.9988, 0.781], ["Nb", 0.635, 0.9755, 0.7396], ["O", 0.7035, 0.4958, 0.7546], ["Nb", 0.0088, 0.6271, 0.7819], ["O", 0.7494, 0.5031, 0.8603], ["O", 0.9138, 0.4119, 0.5373], ["O", 0.786, 0.2475, 0.9016], ["O", 0.8643, 0.8258, 0.9774], ["O", 0.104, 0.3634, 0.5934], ["O", 0.337, 0.6013, 0.5529], ["O", 0.785, 0.6844, 0.7227], ["O", 0.6145, 0.5834, 0.6801], ["Si", 0.688, 0.6348, 0.462], ["O", 0.6865, 0.2076, 0.4262], ["O", 0.2418, 0.7259, 0.9059], ["O", 0.7308, 0.1185, 0.7325], ["Nb", 0.3904, 0.3081, 0.7035], ["O", 0.0455, 0.8479, 0.9294], ["O", 0.3115, 0.5083, 0.6229], ["O", 0.9493, 0.3285, 0.9704], ["Si", 0.1743, 0.7901, 0.943], ["O", 0.0317, 0.5628, 0.8289], ["Nb", 0.0602, 0.4997, 0.5423], ["O", 0.2554, 0.8975, 0.9608], ["O", 0.6116, 0.5758, 0.4279], ["Si", 0.2607, 0.802, 0.452], ["Nb", 0.8879, 0.3733, 0.9239], ["O", 0.7763, 0.5645, 0.4923], ["O", 0.5592, 0.5712, 0.9103], ["O", 0.593, 0.6228, 0.8182], ["O", 0.8773, 0.3839, 0.4124], ["O", 0.1772, 0.6447, 0.7658], ["O", 0.6887, 0.8811, 0.6949], ["Nb", 0.3681, 0.1089, 0.789], ["Si", 0.5849, 0.8439, 0.5906], ["O", 0.3361, 0.8792, 0.4173], ["O", 0.7782, 0.7044, 0.9069], ["O", 0.0461, 0.2851, 0.9021], ["O", 0.3949, 0.7029, 0.6823], ["O", 0.8374, 0.6585, 0.803], ["O", 0.1263, 0.6084, 0.5881], ["Nb", 0.971, 0.7486, 0.4607], ["O", 0.3421, 0.7984, 0.491], ["O", 0.5616, 0.2819, 0.7123], ["O", 0.1436, 0.1586, 0.9756], ["O", 0.4993, 0.79, 0.881], ["O", 0.1166, 0.1083, 0.4141], ["O", 0.6361, 0.653, 0.9801], ["O", 0.3032, 0.1358, 0.9186], ["O", 0.3424, 0.2377, 0.7502], ["O", 0.5339, 0.3425, 0.861], ["Nb", 0.4358, 0.221, 0.896], ["O", 0.4883, 0.7914, 0.559], ["O", 0.78, 0.7314, 0.4403], ["O", 0.5659, 0.0965, 0.8909], ["O", 0.9457, 0.7794, 0.8681], ["O", 0.9578, 0.5092, 0.7423], ["O", 0.0009, 0.6157, 0.4307], ["O", 0.4752, 0.3589, 0.4303], ["Nb", 0.8742, 0.8618, 0.9167], ["O", 0.843, 0.5812, 0.6607], ["Si", 0.4873, 0.6073, 0.7038], ["Nb", 0.4417, 0.6876, 0.5171], ["Nb", 0.8865, 0.621, 0.8649], ["O", 0.66, 0.1399, 0.6613], ["O", 0.226, 0.845, 0.7187], ["Nb", 0.7338, 0.3989, 0.5386], ["O", 0.9045, 0.6414, 0.5778], ["O", 0.877, 0.7846, 0.506], ["O", 0.518, 0.0339, 0.7787], ["O", 0.4963, 0.0059, 0.7049], ["O", 0.2332, 0.3439, 0.4362], ["O", 0.6611, 0.1107, 0.9706], ["O", 0.9623, 0.5206, 0.9014], ["O", 0.302, 0.3423, 0.8899], ["Nb", 0.5737, 0.5041, 0.8624], ["Nb", 0.7233, 0.0905, 0.9135], ["O", 0.184, 0.4125, 0.516], ["Nb", 0.1928, 0.2807, 0.9271], ["Nb", 0.726, 0.7332, 0.6691], ["O", 0.608, 0.761, 0.6284], ["O", 0.4111, 0.5429, 0.4856], ["O", 0.7069, 0.3123, 0.5786]]}, "structure_after_r2scan": {"lattice_angstrom": [[10.9, 0.0, 0.0], [0.0, 10.9, 0.0], [0.0, 0.0, 34.715]], "sites_fractional": [["Ga", 0.0209, 0.9971, 0.3912], ["Ga", 0.2014, 0.2311, 0.3942], ["Ga", 0.9716, 0.499, 0.3924], ["Ga", 0.2711, 0.7402, 0.3823], ["Ga", 0.4574, 0.9969, 0.4016], ["Ga", 0.7899, 0.2719, 0.3889], ["Ga", 0.5271, 0.4815, 0.3961], ["Ga", 0.7861, 0.7912, 0.3917], ["P", 0.1156, 0.3837, 0.3544], ["P", 0.3644, 0.1323, 0.3571], ["P", 0.1332, 0.8662, 0.3503], ["P", 0.3971, 0.6049, 0.3532], ["P", 0.6374, 0.37, 0.3513], ["P", 0.8842, 0.1177, 0.3533], ["P", 0.6178, 0.8886, 0.3612], ["P", 0.8693, 0.6367, 0.3517], ["Ga", 0.0007, 0.2514, 0.3139], ["Ga", 0.2536, 0.003, 0.314], ["Ga", 0.0008, 0.7494, 0.3123], ["Ga", 0.25, 0.4965, 0.3145], ["Ga", 0.4987, 0.2481, 0.3154], ["Ga", 0.7467, 0.0025, 0.3156], ["Ga", 0.5086, 0.7524, 0.3159], ["Ga", 0.7501, 0.5043, 0.313], ["P", 0.125, 0.125, 0.2747], ["P", 0.375, 0.375, 0.2747], ["P", 0.125, 0.625, 0.2747], ["P", 0.375, 0.875, 0.2747], ["P", 0.625, 0.125, 0.2747], ["P", 0.875, 0.375, 0.2747], ["P", 0.625, 0.625, 0.2747], ["P", 0.875, 0.875, 0.2747], ["Ga", 0.0, 0.0, 0.2355], ["Ga", 0.25, 0.25, 0.2355], ["Ga", 0.0, 0.5, 0.2355], ["Ga", 0.25, 0.75, 0.2355], ["Ga", 0.5, 0.0, 0.2355], ["Ga", 0.75, 0.25, 0.2355], ["Ga", 0.5, 0.5, 0.2355], ["Ga", 0.75, 0.75, 0.2355], ["P", 0.125, 0.375, 0.1962], ["P", 0.375, 0.125, 0.1962], ["P", 0.125, 0.875, 0.1962], ["P", 0.375, 0.625, 0.1962], ["P", 0.625, 0.375, 0.1962], ["P", 0.875, 0.125, 0.1962], ["P", 0.625, 0.875, 0.1962], ["P", 0.875, 0.625, 0.1962], ["Ga", 0.0, 0.25, 0.157], ["Ga", 0.25, 0.0, 0.157], ["Ga", 0.0, 0.75, 0.157], ["Ga", 0.25, 0.5, 0.157], ["Ga", 0.5, 0.25, 0.157], ["Ga", 0.75, 0.0, 0.157], ["Ga", 0.5, 0.75, 0.157], ["Ga", 0.75, 0.5, 0.157], ["P", 0.125, 0.125, 0.1177], ["P", 0.375, 0.375, 0.1177], ["P", 0.125, 0.625, 0.1177], ["P", 0.375, 0.875, 0.1177], ["P", 0.625, 0.125, 0.1177], ["P", 0.875, 0.375, 0.1177], ["P", 0.625, 0.625, 0.1177], ["P", 0.875, 0.875, 0.1177], ["Ga", 0.9972, 0.0016, 0.0807], ["Ga", 0.2581, 0.2493, 0.0764], ["Ga", 0.9972, 0.4995, 0.0805], ["Ga", 0.2458, 0.7544, 0.0778], ["Ga", 0.4987, 0.0023, 0.0772], ["Ga", 0.7496, 0.2511, 0.0769], ["Ga", 0.4976, 0.4942, 0.0767], ["Ga", 0.7511, 0.7494, 0.0784], ["P", 0.1259, 0.3837, 0.0425], ["P", 0.3793, 0.1211, 0.0325], ["P", 0.1184, 0.8861, 0.0401], ["P", 0.3631, 0.6194, 0.038], ["P", 0.6226, 0.3706, 0.0345], ["P", 0.8744, 0.1167, 0.04], ["P", 0.6326, 0.8822, 0.04], ["P", 0.8717, 0.6149, 0.0397], ["Ga", 0.0182, 0.2351, 0.0083], ["Ga", 0.2234, 0.0186, 0.9948], ["Ga", 0.985, 0.7575, 0.0054], ["Ga", 0.2076, 0.5291, 0.9974], ["Ga", 0.5354, 0.2169, 0.9922], ["Ga", 0.7709, 0.9834, 0.9949], ["Ga", 0.5098, 0.7407, 0.0096], ["Ga", 0.7266, 0.5215, 0.9975], ["O", 0.8534, 0.0244, 0.948], ["O", 0.7043, 0.8254, 0.568], ["O", 0.4831, 0.2738, 0.9446], ["Si", 0.6724, 0.2135, 0.7021], ["O", 0.6654, 0.8467, 0.7761], ["Nb", 0.1787, 0.8148, 0.7729], ["Nb", 0.4864, 0.0506, 0.6551], ["O", 0.8524, 0.7891, 0.6445], ["O", 0.3955, 0.4734, 0.7104], ["O", 0.6027, 0.7108, 0.4968], ["O", 0.2471, 0.6748, 0.431], ["Nb", 0.3404, 0.7138, 0.8647], ["O", 0.536, 0.972, 0.6076], ["Nb", 0.261, 0.8053, 0.6663], ["O", 0.4075, 0.1989, 0.6572], ["O", 0.3547, 0.1531, 0.8381], ["O", 0.0123, 0.8036, 0.7816], ["Nb", 0.3256, 0.3878, 0.4765], ["Nb", 0.9652, 0.6542, 0.6326], ["O", 0.0525, 0.6242, 0.5072], ["O", 0.7702, 0.3242, 0.6982], ["O", 0.8029, 0.9802, 0.8818], ["O", 0.0364, 0.5046, 0.6548], ["O", 0.5091, 0.6675, 0.7459], ["O", 0.2182, 0.3146, 0.6763], ["Si", 0.272, 0.6184, 0.5947], ["O", 0.659, 0.2954, 0.5013], ["O", 0.7593, 0.4612, 0.9497], ["O", 0.2803, 0.7828, 0.8182], ["O", 0.2056, 0.4162, 0.9589], ["O", 0.4082, 0.2618, 0.4969], ["O", 0.1248, 0.6769, 0.976], ["Nb", 0.1641, 0.4113, 0.6339], ["O", 0.4947, 0.0737, 0.4474], ["Nb", 0.776, 0.6904, 0.5427], ["Nb", 0.5616, 0.2282, 0.4594], ["O", 0.3786, 0.5573, 0.8547], ["O", 0.2937, 0.7484, 0.6139], ["O", 0.6777, 0.5504, 0.5574], ["O", 0.1182, 0.8474, 0.4632], ["O", 0.4574, 0.785, 0.9605], ["O", 0.0902, 0.7523, 0.6531], ["Nb", 0.7868, 0.4933, 0.7148], ["Nb", 0.585, 0.7378, 0.93], ["O", 0.6702, 0.8888, 0.9337], ["Nb", 0.6601, 0.6661, 0.7774], ["O", 0.3215, 0.9552, 0.654], ["O", 0.9249, 0.8737, 0.4164], ["O", 0.2202, 0.9912, 0.7834], ["Nb", 0.6159, 0.9708, 0.7428], ["O", 0.6837, 0.491, 0.7565], ["Nb", 0.9914, 0.6184, 0.7816], ["O", 0.7364, 0.4982, 0.8629], ["O", 0.9243, 0.4139, 0.5359], ["O", 0.7731, 0.2427, 0.9044], ["O", 0.8542, 0.8227, 0.9784], ["O", 0.1161, 0.3451, 0.5901], ["O", 0.3254, 0.5999, 0.5524], ["O", 0.7696, 0.6807, 0.7257], ["O", 0.6042, 0.5755, 0.6838], ["Si", 0.686, 0.6362, 0.4634], ["O", 0.6886, 0.2092, 0.4265], ["O", 0.2315, 0.7199, 0.9069], ["O", 0.7112, 0.114, 0.7364], ["Nb", 0.3719, 0.3036, 0.7045], ["O", 0.0346, 0.8431, 0.9307], ["O", 0.3088, 0.5064, 0.624], ["O", 0.9371, 0.3268, 0.9722], ["Si", 0.1648, 0.7868, 0.9436], ["O", 0.0156, 0.5547, 0.8284], ["Nb", 0.0718, 0.4977, 0.539], ["O", 0.2465, 0.8954, 0.9604], ["O", 0.6076, 0.5804, 0.4295], ["Si", 0.2579, 0.8058, 0.4523], ["Nb", 0.8776, 0.3692, 0.9251], ["O", 0.7746, 0.5631, 0.493], ["O", 0.5461, 0.5632, 0.9126], ["O", 0.5792, 0.6163, 0.8204], ["O", 0.8781, 0.3843, 0.4141], ["O", 0.1586, 0.6367, 0.7664], ["O", 0.6742, 0.8779, 0.6983], ["Nb", 0.3449, 0.1048, 0.7899], ["Si", 0.5753, 0.8357, 0.5926], ["O", 0.3346, 0.8811, 0.4179], ["O", 0.7669, 0.6993, 0.9086], ["O", 0.0345, 0.2813, 0.9039], ["O", 0.3845, 0.6969, 0.6833], ["O", 0.8213, 0.6532, 0.8043], ["O", 0.1215, 0.5915, 0.5896], ["Nb", 0.9684, 0.7522, 0.4605], ["O", 0.3394, 0.802, 0.4917], ["O", 0.5422, 0.2742, 0.7147], ["O", 0.1366, 0.1585, 0.9771], ["O", 0.4859, 0.7799, 0.8817], ["O", 0.1156, 0.1071, 0.4153], ["O", 0.6295, 0.6513, 0.9815], ["O", 0.293, 0.1299, 0.9213], ["O", 0.3197, 0.2321, 0.7505], ["O", 0.5244, 0.3349, 0.8632], ["Nb", 0.4244, 0.2142, 0.8979], ["O", 0.4797, 0.78, 0.5618], ["O", 0.776, 0.7364, 0.4425], ["O", 0.5535, 0.0896, 0.8925], ["O", 0.9339, 0.7729, 0.8694], ["O", 0.935, 0.5022, 0.7424], ["O", 0.9971, 0.6182, 0.432], ["O", 0.4797, 0.3619, 0.4336], ["Nb", 0.8627, 0.8571, 0.918], ["O", 0.8269, 0.5773, 0.6631], ["Si", 0.4742, 0.601, 0.7058], ["Nb", 0.4351, 0.6862, 0.5168], ["Nb", 0.8733, 0.6154, 0.8661], ["O", 0.644, 0.1296, 0.6644], ["O", 0.2113, 0.8351, 0.7199], ["Nb", 0.7444, 0.3942, 0.538], ["O", 0.8984, 0.6484, 0.5805], ["O", 0.876, 0.7797, 0.508], ["O", 0.4944, 0.0287, 0.7802], ["O", 0.4799, 0.9971, 0.707], ["O", 0.2387, 0.3372, 0.4348], ["O", 0.6531, 0.1077, 0.972], ["O", 0.9521, 0.5173, 0.9021], ["O", 0.2918, 0.3351, 0.8913], ["Nb", 0.5606, 0.4968, 0.8648], ["Nb", 0.7111, 0.0853, 0.9154], ["O", 0.1915, 0.4107, 0.5125], ["Nb", 0.1816, 0.2763, 0.9288], ["Nb", 0.7146, 0.7326, 0.6719], ["O", 0.5963, 0.754, 0.6311], ["O", 0.413, 0.5442, 0.4864], ["O", 0.7292, 0.3098, 0.579]]}, "definitions": "The barrier for holes is the channel's valence edge less the insulator's, and that for electrons is the insulator's conduction edge less the channel's. By our own rule, the glass's valence edge passes over one filled level for every 20 anions, which in oxides usually puts it 0.2 to 0.7 eV under the highest, and with nitrogen can put it further. Its conduction edge passes over up to as many empty levels that are spread over fewer than ten atoms.", "run_times": ["r²SCAN and HSE06 on the channel's crystal in our DFT code (8 atoms): 15 s on 16 vCPUs (AMD EPYC).", "melt, quench and vibrations of the glass with PET-MAD, 6 runs (102 atoms): 1,927 to 2,257 s each on 4 vCPUs (AMD EPYC).", "r²SCAN relaxation of the glass in our DFT code, 6 runs (102 atoms): 293 to 1,144 s each on 16 vCPUs (AMD EPYC, Intel Xeon).", "levels of the glass in our DFT code, once with HSE06 and twice with dielectric-dependent PBE0, 6 runs (102 atoms): 356 to 1,213 s each on 16 vCPUs (AMD EPYC, Intel Xeon).", "melt and quench of the insulator on the channel with PET-MAD, 10 runs (219 atoms): 562 to 2,182 s each on 16 vCPUs (AMD EPYC, Intel Xeon).", "r²SCAN relaxation of the stack in our DFT code, 10 runs (219 atoms): 243 to 984 s each on 16 vCPUs (AMD EPYC, Intel Xeon)."]}